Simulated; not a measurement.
{"formula": "Ba2ZnAs2", "space_group": "Ibam", "property": "quasiparticle band gap", "method": {"name": "G₀W₀ from r²SCAN, without phonons or spin–orbit coupling, but for the values that name the coupling", "program": "dft", "known_error": "In our tests on 44 semiconductors without heavy atoms, none an oxide, G₀W₀ from r²SCAN missed the measured band gap by 0.15 eV on average, and was more often too wide."}, "notes": ["For the gap with spin–orbit coupling, each band edge is moved as the coupling moves it in r²SCAN.", "The DFT code gives the quasiparticle levels, and our own scripts extrapolate them in plane waves and k-points and interpolate them onto a denser mesh of k-points.", "Coordinates of k are in the reciprocal axes of the conventional cell."], "caution": "The crystal's structure or ground state is in some doubt; see the notes after the results.", "values": {"band_gap_eV": 1.37, "gap_type": "indirect", "valence_top_at": "near k = (0.38, 0, 0)", "conduction_bottom_at": "zone-boundary point k = (0, 1, 0)", "least_direct_gap_eV": 1.53, "least_direct_gap_at": "zone-boundary point k = (0, 1, 0)", "numerical_error_eV": 0.06, "quasiparticle_weight_at_valence_top": 0.76, "quasiparticle_weight_at_conduction_bottom": 0.78, "gap_between_the_same_states_in_r²SCAN_eV": 0.91, "gap_between_the_same_states_with_bare_exchange_eV": 5.7, "band_gap_with_spin_orbit_eV": 1.32, "valence_top_with_spin_orbit_at": "Γ", "least_direct_gap_with_spin_orbit_eV": 1.44}, "structure": {"cell": {"a": 6.873, "b": 13.428, "c": 6.545}, "sites": [["Ba", "8j", 0.1959, 0.3609, 0], ["Zn", "4a", 0, 0, 0.25], ["As", "8j", 0.2012, 0.1074, 0]], "relaxed_in": "r²SCAN+rVV10", "starting_structure": "a measured one from the Crystallography Open Database"}, "ground_state": {"method": "r²SCAN+rVV10", "program": "dft", "energy_above_hull_meV_per_atom": 0, "band_gap_eV": 0.88, "magnetic_order": "none"}, "notes_on_the_results": {"notes": ["G₀W₀ starts from r²SCAN without rVV10, whose gap on this structure is 0.91 eV.", "On 48 k-points, with the screening and the empty bands cut off at 100 eV, G₀W₀'s gap is an unconverged 1.19 eV. Extrapolating the mesh, from 32 and 48 points, changes that by +0.02 eV. Extrapolating the basis, by runs with harder PAW files and cutoffs of up to 260 eV on a coarser mesh, and by a remainder that is fitted to higher cutoffs in small cells, changes it by +0.17 eV. An edge lies between the mesh's points, where the correction is interpolated. The numerical error is about ±0.06 eV, mostly from the basis.", "The remaining notes are on the crystal's structure and ground state.", "Learned potentials relaxed some other structures of this formula and put them higher, and DFT didn't calculate them, so one may still be lower."]}, "run_times": {"this_property": ["G₀W₀@r²SCAN quasiparticle energies with their ground state, 3 runs (10 atoms): from 32 s (48 k-points, 748 bands, 100 eV screening cutoff) to 62 s (4 k-points, 2,945 bands, 260 eV screening cutoff) on 16 vCPUs, summing to 2.3 min.", "G₀W₀@r²SCAN quasiparticle energies with their ground state, 3 runs (10 atoms, 4 k-points): from 16 s (748 bands, 100 eV screening cutoff) to 70 s (1,524 bands, 165 eV screening cutoff) on 4 vCPUs (AMD EPYC), summing to 1.9 min.", "r²SCAN+rVV10 single point with band energies, 2 runs (10 atoms, 75 k-points): 10 s (bands at 2 k-points) and 13 s (bands at 15 k-points) on 4 vCPUs (AMD EPYC).", "r²SCAN single point, 2 runs (10 atoms): 10 s (32 k-points) and 14 s (128 k-points) on 4 vCPUs (AMD EPYC).", "r²SCAN single point with band energies (10 atoms, 75 k-points, bands at 97 k-points): 16 s on 16 vCPUs (AMD EPYC).", "r²SCAN single point with band energies (10 atoms, 75 k-points, bands at 30 k-points): 16 s on 4 vCPUs (AMD EPYC).", "r²SCAN+SOC single point with band energies (10 atoms, 48 k-points, with a search for the band edges over many further k-points): 19 s on 16 vCPUs (AMD EPYC).", "r²SCAN single point with band energies (10 atoms, 75 k-points, bands at 2 k-points): 9 s on 4 vCPUs (AMD EPYC).", "Together these used 59 vCPU-minutes."]}}